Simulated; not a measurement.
{"reaction": "SiH3(NEt2) → SiH2(NEt2) + H", "what": "Loss of H from (diethylamino)silane as a radical, in the gas", "ligands": {"NEt2": "diethylamido"}, "about": "Each species is calculated as one uncharged molecule in vacuum, in its lowest form found, whatever its form in a real solid, liquid or vapour. Molecules are chosen to fill series, and some have never been made.", "series": ["Loss of H from MH3(NEt2) as a radical, in the gas", "Loss of X from Si(NEt2)X3 as a radical, in the gas", "Loss of H from SiH3Z as a radical, in the gas", "Loss of H from SiHₙ(NEt2)₄₋ₙ as a radical, in the gas"], "method": {"program": "The DFT code, in Gaussian basis sets, with all electrons and scalar relativity (X2C).", "structures": "Shapes, conformers and spins were searched with the learned potential OrbMol-v2. The lowest few of each spin were then relaxed in PBE0-D3(BJ), which also gave the harmonic vibrations. That used x2c-TZVPPall on C and H, and the energies' basis on other atoms.", "energies": "Single points on those structures, each with a search for lower electronic states, in x2c-TZVPPall (quadruple zeta from K on) with added diffuse functions, and with no counterpoise correction. Open shells are unrestricted, and so is a singlet where that lowers it. Each species has the spin that is lowest in ωB97M-V, which is the main method. ωB97M(2) is a double hybrid.", "CCSD(T)": "On restricted Hartree–Fock orbitals, in x2c-TZVPPall, plus MP2's change on going to x2c-QZVPPall with added diffuse functions. Hf to Hg instead have cc-pwCVTZ-PP and cc-pwCVQZ-PP, with core potentials. The valence is correlated, with any shells just under it, and the rest is frozen. It isn't extrapolated to a complete basis.", "thermal_terms": "An ideal gas at 1 bar, of rigid rotors with PBE0-D3(BJ)'s unscaled harmonic vibrations. The entropy of modes under about 100 cm⁻¹ is damped by Grimme's formula. Only one conformer counts, so entropies and free energies of floppy molecules are rough. All the methods share these terms, and the spin–orbit shift.", "charges_and_bond_orders": "Intrinsic charges and spin populations come from the DFT code's own form of intrinsic atomic orbitals, and bond orders are Wiberg–Mayer indices in similar orbitals.", "spin_orbit_coupling": "Only degenerate radicals' first-order lowering is counted, from their PBE0 orbitals, or for a free atom from the DFT code's built-in PBE atom."}, "check_against_measurements": "On 36 measured main-group bond enthalpies (nearly all to H, halogens or alkyls, and none of them to Ga or In), ωB97M-V is off by a mean of 10 kJ/mol (3.1%), and passes the marks that were set beforehand. Its changes between like molecules are 18% off, and 40 of the 40 clear ones have the right sign. The other methods' mean errors are PBE0-D3(BJ) 4.7% on 39, r²SCAN-D4 5.4% on 39, ωB97M(2) 3.3%, CCSD(T) 3.3% on 38. Cases that the two ωB97M functionals were probably fitted to don't count for those.", "check_of_the_search": "Of 139 random reactions that were searched again, with 2.5 times the effort and other random starts, 0 of 263 species and 2 of 32 saddles came out over 4 kJ/mol lower. The largest fall in a barrier was 41 kJ/mol (13%). The reaction enthalpies moved by a mean of 0.1 kJ/mol (0.04%). That leaves out 1 whose repeat hadn't ended.", "products_less_reactants": {"enthalpy_at_298_K_kJ_per_mol": {"ωB97M-V": 373.9, "PBE0-D3(BJ)": 350.2, "r²SCAN-D4": 350.5, "ωB97M(2)": 373.4, "CCSD(T)": 372.1}, "agreement": "The 5 values agree on its sign. They span 24 kJ/mol, or 6% of ωB97M-V's.", "its_parts_kJ_per_mol": {"ωB97M-V electronic energy": 392.8, "spin–orbit shift": 0.0, "PBE0-D3(BJ) zero-point energy": -24.6, "heating to 298 K": 5.6}, "PBE0-D3(BJ)_entropy_at_298_K_J_per_mol_K": 116, "ωB97M-V_Gibbs_energy_at_1_bar_kJ_per_mol": {"298 K": 339, "500 K": 314, "700 K": 289}, "D3(BJ)_dispersion's_part_of_PBE0's_value_kJ_per_mol": 0.6}, "the_broken_bond_in_PBE0-D3(BJ)": {"ligand": "H", "distances_Å": {"Si–H": 1.497}, "bond_order": 0.89, "relaxed_force_constant_N_per_m": 264, "ligand's_intrinsic_charge_e": -0.17, "ligand's_Bader_charge_e": -0.69, "electronic_energy_to_part_the_unrelaxed_fragments_kJ_per_mol": 369, "their_relaxation_afterwards_kJ_per_mol": {"the rest": -1, "the ligand": 0}}, "ceilings_on_the_rate": {"method": "A rough ceiling, as no path was searched: the equilibrium constant, times the rate at which the two products would rejoin if every collision of hard spheres 5 Å across did so, and at most kT/h. A barrier to rejoining, a change of spin or the need to line up makes the real rate lower, perhaps by powers of ten. It's the forward rate alone, in the high-pressure limit, so a small molecule at a reactor's pressure can be far slower, and a surface far faster. The rates aren't checked against measurements, and an error of 10 kJ/mol changes one 8-fold at 300 °C. The methods share their entropies, whose error can be tenfold too, and isn't in the spread.", "200 °C": {"log10_of_the_rate_per_s": {"ωB97M-V": -24.5, "PBE0-D3(BJ)": -21.9, "r²SCAN-D4": -21.9, "ωB97M(2)": -24.4, "CCSD(T)": -24.3}, "spread_across_methods_in_powers_of_ten": 2.6, "in_ωB97M-V": {"set_by": "the products' parting", "ΔH_kJ_per_mol": 376, "log10_of_the_prefactor_of_exp(−ΔH/RT)_per_s": 17.1}}, "300 °C": {"log10_of_the_rate_per_s": {"ωB97M-V": -17.3, "PBE0-D3(BJ)": -15.1, "r²SCAN-D4": -15.1, "ωB97M(2)": -17.2, "CCSD(T)": -17.1}, "spread_across_methods_in_powers_of_ten": 2.2, "in_ωB97M-V": {"set_by": "the products' parting", "ΔH_kJ_per_mol": 377, "log10_of_the_prefactor_of_exp(−ΔH/RT)_per_s": 17.1}}, "400 °C": {"log10_of_the_rate_per_s": {"ωB97M-V": -12.2, "PBE0-D3(BJ)": -10.3, "r²SCAN-D4": -10.3, "ωB97M(2)": -12.1, "CCSD(T)": -12.0}, "spread_across_methods_in_powers_of_ten": 1.8, "in_ωB97M-V": {"set_by": "the products' parting", "ΔH_kJ_per_mol": 378, "log10_of_the_prefactor_of_exp(−ΔH/RT)_per_s": 17.2}}}, "species": [{"species": "SiH3(NEt2)", "name": "(diethylamino)silane", "formula": "C4H13NSi", "spin": "singlet", "starts_relaxed": {"by the learned potential": 32, "by DFT, until clearly higher": 3}, "in_PBE0-D3(BJ)": {"bonds_to_the_centre": [{"ligand": "H", "count": 2, "distances_Å": {"Si–H": 1.486}, "bond_order": 0.94, "relaxed_force_constant_N_per_m": 279, "ligand's_intrinsic_charge_e": -0.14}, {"ligand": "H", "count": 1, "distances_Å": {"Si–H": 1.497}, "bond_order": 0.89, "relaxed_force_constant_N_per_m": 264, "ligand's_intrinsic_charge_e": -0.17}, {"ligand": "NEt2", "count": 1, "distances_Å": {"Si–N": 1.716}, "bond_order": 0.9, "relaxed_force_constant_N_per_m": 422, "ligand's_intrinsic_charge_e": -0.33}], "angles_degrees": {"H–Si–H": [107, 111], "H–Si–N": [108, 116]}, "centre's_charge_e": {"intrinsic": 0.78, "Bader": 2.83}, "dipole_moment_D": 1.19, "highest_filled_level_eV": -6.34, "orbital_gap_eV": 6.12, "zero_point_energy_kJ_per_mol": 431.2, "entropy_at_298_K_J_per_mol_K": 389, "strongest_harmonic_infrared_bands_[cm⁻¹,km/mol]": [[972, 349], [1232, 136], [2149, 175], [2213, 217], [3125, 86]], "atoms_Å": "Si 0.000 0.000 0.000; H 1.128 -0.502 -0.828; H -1.266 -0.701 -0.338; H -0.195 1.442 -0.351; C 2.005 1.199 2.777; C 1.722 -0.152 2.136; N 0.367 -0.321 1.645; C -0.693 -0.312 2.636; C -0.598 -1.451 3.636; H 1.388 1.362 3.662; H 1.808 2.013 2.076; H 3.050 1.262 3.088; H 2.402 -0.301 1.293; H 1.956 -0.949 2.850; H -0.728 0.644 3.178; H -1.646 -0.389 2.105; H -1.461 -1.437 4.306; H -0.575 -2.414 3.122; H 0.296 -1.376 4.257"}}, {"species": "SiH2(NEt2)", "name": "(diethylamido)dihydridosilicon", "formula": "C4H12NSi", "spin": "doublet", "⟨S²⟩_in_ωB97M-V": 0.753, "starts_relaxed": {"by the learned potential": 32, "by DFT, until clearly higher": 3}, "in_PBE0-D3(BJ)": {"bonds_to_the_centre": [{"ligand": "H", "count": 2, "distances_Å": {"Si–H": 1.496}, "bond_order": 0.95, "relaxed_force_constant_N_per_m": 262, "ligand's_intrinsic_charge_e": -0.12}, {"ligand": "NEt2", "count": 1, "distances_Å": {"Si–N": 1.722}, "bond_order": 1.05, "relaxed_force_constant_N_per_m": 414, "ligand's_intrinsic_charge_e": -0.25}], "angles_degrees": {"H–Si–H": [111], "H–Si–N": [107]}, "centre's_charge_e": {"intrinsic": 0.49, "Bader": 2.04}, "centre's_intrinsic_spin_population": 0.74, "dipole_moment_D": 1.84, "highest_filled_level_eV": -5.01, "orbital_gap_eV": 3.31, "zero_point_energy_kJ_per_mol": 406.7, "entropy_at_298_K_J_per_mol_K": 390, "strongest_harmonic_infrared_bands_[cm⁻¹,km/mol]": [[1066, 69], [1229, 91], [2126, 103], [2162, 159], [3130, 105]], "atoms_Å": "Si 0.000 0.000 0.000; H 0.026 0.139 -1.489; H 0.424 1.276 0.655; C -2.698 -2.523 0.190; C -2.496 -1.120 -0.358; N -1.640 -0.273 0.449; C -2.101 0.044 1.787; C -3.358 0.898 1.801; H -1.739 -3.029 0.316; H -3.206 -2.513 1.156; H -3.311 -3.112 -0.495; H -2.055 -1.181 -1.356; H -3.469 -0.633 -0.490; H -2.271 -0.870 2.370; H -1.298 0.583 2.297; H -4.210 0.374 1.365; H -3.201 1.820 1.238; H -3.624 1.159 2.827"}}, {"species": "H", "name": "hydrogen atom", "formula": "H", "smiles": "[H]", "spin": "doublet", "⟨S²⟩_in_ωB97M-V": 0.75}], "run_times": ["search over shapes, conformers and spins, with the learned potential OrbMol-v2, 2 runs (18 to 19 atoms): 46 to 134 s each on 4 vCPUs (AMD EPYC).", "PBE0-D3(BJ) relaxations and vibrations, in the DFT code, 2 runs (18 to 19 atoms): 48 to 68 s each on 8 vCPUs (AMD EPYC).", "single points in four functionals, with PBE0's charges and bond orders, in the DFT code, 2 runs (18 to 19 atoms): 44 to 47 s each on 8 vCPUs (AMD EPYC).", "PBE0-D3(BJ) relaxations and vibrations, in the DFT code (1 atoms): 4 s on 4 vCPUs (Intel Xeon).", "single points in four functionals, with PBE0's charges and bond orders, in the DFT code (1 atoms): 7 s on 4 vCPUs (Intel Xeon).", "CCSD(T) in a triple-zeta basis, and MP2 in a quadruple-zeta one, in the DFT code, 2 runs (18 to 19 atoms): 98 to 385 s each on 16 vCPUs (AMD EPYC).", "CCSD(T) in a triple-zeta basis, and MP2 in a quadruple-zeta one, in the DFT code (1 atoms): 2 s on 4 vCPUs (AMD EPYC).", "PBE0-D3(BJ) single points of the two unrelaxed fragments, in the DFT code (18 atoms): 7 s on 4 vCPUs (AMD EPYC)."]}